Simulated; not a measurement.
{"title": "A matched pair for the selective deposition of Ru: Ru(tmm)(CO)₃, with no inhibitor, on Co(0001) and on SiO₂", "precursor": "Ru(tmm)(CO)₃ [tricarbonyl(trimethylenemethane)ruthenium]", "co-reactant": "H₂ [hydrogen]", "series": ["Selective deposition: Ru(tmm)(CO)₃ [tricarbonyl(trimethylenemethane)ruthenium], with no inhibitor, on two surfaces. The first is each member in turn, and the second is amorphous SiO₂ with 4.1 OH per nm²", "Selective deposition: each precursor, with no inhibitor, on two surfaces. The first is bare Co(0001), and the second is amorphous SiO₂ with 4.1 OH per nm²"], "method": "Plane-wave PAW DFT, on periodic slabs. Learned potentials quenched any glass and proposed the poses and paths, and r²SCAN+rVV10 refined the lowest, so it gives the structures, bond lengths and charges. The other functionals' energies are single points on those structures, with hybrids only where the slab has a gap. A lower pose or path may exist, and only a few sorts of first reaction were searched.", "known_errors": "Such calculations failed our test of whether they predict a measured selectivity. A kinetic rule, which we fixed beforehand, turned their energies into a call of growth on one surface, on the other, or with no selectivity. It was right for 22 of 50 published cases (44%), where always saying “no selectivity” is right for 25. Of the 25 selective cases it got 6 and had 3 backwards, and it called 9 of the other 25 selective. Where all the functionals agreed it was right for 19 of 38. On 24 further cases it got 11, as does that same guess. This tests the slabs, the energies and that rule together, and says nothing of any one energy's accuracy. The simpler comparisons of rates that are given here weren't tested themselves, and neither they nor the methods' agreement should be read as a forecast of whether or where a film grows. Each surface is one small, ideal patch, which is taken to stay as it is. A rate is that of the most reactive site that was found, however scarce, so a face with few such sites can seem as reactive as one with many. Steps, grain boundaries, dirt, later reactions, the precursor's decomposition in the gas and the growth of nuclei are left out, so a ratio of first steps' rates isn't a film's selectivity. This method's transition states missed our check against measurements: r²SCAN+rVV10 put 18 of 19, mostly of small molecules on silicon and metals, lower against the gas than experiments do, and was off by 0.38 eV on average (76% of their mean size, or 3.7 decades in a rate at 250 °C), and rev-vdW-DF2 by 0.30 eV (59%). A second check judged r²SCAN+rVV10's mean errors by pass marks that we fixed beforehand. Its measurements are mostly of small molecules, and its desorptions mostly of weakly bound ones, near 200 K. The 55 free-energy barriers to desorption from metals were 22% off, mostly too high, which passes, but is no better than guessing one value for all (rev-vdW-DF2 was 30% off, mostly too low, and misses). Without Au and Ag r²SCAN+rVV10's error is 32%, which would miss. The 31 on bare oxides and graphite were 18% off, which passes (rev-vdW-DF2 was 29% off, and misses). The 20 prefactors of desorption were 1.5 decades off, mostly too high, which only just passes, but is no better than guessing one value for all. The 16 free-energy barriers to a first reaction on metals were 26% off, mostly too low, which misses (rev-vdW-DF2 was 26% off, mostly too low, and misses). The 14 free-energy barriers to a layer's decomposition on metals were 51% off, mostly too high, which misses, and is no better than guessing one value for all (rev-vdW-DF2 was 50% off, and misses). The worst was four times too high, in a perfect layer that left its fragments no free site, and 3 more layers gave no value. The 10 chances that a precursor reacts at a collision were 4.2 decades off, too high in 8, which misses, and is no better than guessing one value for all (rev-vdW-DF2 was 4.0 decades off, too high in 8, and misses). About half of those references are our estimates from the dose that saturates a face, whereas the calculation is for its best site. The 12 chances that H₂ or CH₄ reacts at a collision with a metal were 1.6 decades off, too high in 12, which passes (rev-vdW-DF2 was 1.0 decades off, too high in 10, and passes). The 43 full layers' densities were 27% off, which misses. On metals the outcome was right for 42 of 43 molecules that react on heating, and 18 of 27 that leave whole, which misses. Another 5 of its slowest cases hadn't ended. No rate was checked for a precursor of Mo, Ru or Hf, on a native oxide, or for any precursor on a layer. The SiO₂ slab isn't in its lowest form. The values here count from the slab as it was prepared, unless they say otherwise.", "definitions": "Energies are electronic ones, in eV, with no zero-point term. A binding energy, a top and a reaction energy count from the surface and the molecule apart, and are negative where they lie lower. A reaction's top is its highest saddle, or what stands in for one, and its products may lie higher still. Its barrier is that top above the whole molecule's bound state, as it's given. No barrier was searched between that state and the gas or a path's start, so the desorption barrier is taken as the binding's size. A reaction's values are those of the site where its path was followed, and its product may lie lower at another. A table of the fastest reaction's rates takes each method's own fastest at each temperature. A star marks what is bound to the surface, and ·H a molecule or ligand that has taken up a hydrogen.", "rates": {"about": "Rates are by transition-state theory, from each named method's energies on r²SCAN+rVV10's structures, with a value for each temperature. The spread is the range of the methods' logarithms. rev-vdW-DF2 and optB88-vdW are close kin, so their agreement shows little. Gases are ideal, with their translation, rigid rotation, symmetry number and spin. Calculated vibrations are r²SCAN+rVV10's harmonic ones, of the whole molecule and of the surface's light atoms that it engages. A small imaginary one counts as real, and any under 50 cm⁻¹ is raised to that. Estimated vibrations come from a rule of ours, which turns a gas's rigid motions into soft vibrations and is fitted to calculated ones, so their prefactors are only typical ones. On 919 calculated states, most of them outside that fit, it misses the free energy's thermal part by 12% on average (about 13-fold in a rate at 280 °C), and by far more with bulky ligands, so it's shifted to match a like calculated state where there is one. Where H₂ meets a precursor's fragment, the estimate for a top or an added product is instead the median of the like calculated ones, which misses those by 7% on average. Every site is taken to cover 0.2 nm², to match the calculated one, to ignore its neighbours and to trap each molecule that strikes it while it's empty. Desorption follows from that by detailed balance. “At once” marks a constant over kT/h, about 10¹³ s⁻¹, where this theory fails and no spread is given. A reaction's rate is how fast an unreacted site is converted for good, if that were its only reaction. A product can fall back until its by-product leaves, or until a further step uses it up, which is assumed to take a second. Only the time that a site spends unreacted is counted, so a rate can exceed that step's. An H atom that splits off an arriving molecule on a metal is assumed not to return. The rate includes the wait for a molecule, so it can't exceed the collisions, and methods that all reach that limit may still differ on the barrier. Tunnelling, other conformers and a weakly bound molecule's free gliding are left out, so the spread isn't the whole error. These are single steps on an ideal face, and not rates of growth.", "celsius": [150, 250, 350], "pressures_Pa": {"precursor": 10, "co-reactant": 100}}, "surfaces": {"Co(0001)": {"is": "bare Co(0001)", "work_function_eV": {"r²SCAN+rVV10": 5.11}}, "SiO₂": {"is": "amorphous SiO₂ with 4.1 OH per nm²", "note": "This is one patch of 1.5 nm² of one glass, whose sites differ from each other and from other patches'. It has strained small rings, and hollows about 5 Å deep.", "its_form_here": "These are the values of another form of the surface, 0.02 eV below the prepared one in r²SCAN+rVV10, to which it relaxed once a molecule was taken off.", "slab's_band_edges_from_the_vacuum_eV": {"r²SCAN+rVV10": {"highest_filled": -7.92, "lowest_empty": -1.73}, "HSE06-D3(BJ)": {"highest_filled": -8.86, "lowest_empty": -1.55}}}}, "precursor_on_the_clean_surfaces": {"Co(0001)": {"cell": "0.84 nm², 64 atoms before the gas, 3×3 k-points and 540 eV", "doubts": ["Some of these results are doubtful; see the notes after them."], "whole_molecule": {"held_by": "7 bonds between its C and the face's Co and 4 bonds between its Ru and the face's Co", "shortest_distances_Å": {"its C to the face's Co": 1.92, "its Ru to the face's Co": 2.51}, "its_most_stretched_bond": "Ru–C, by 59%", "bader_charge_of_the_bound_molecule_e": -1.23, "binding_energy_eV": {"r²SCAN+rVV10": -3.01, "rev-vdW-DF2": -2.68, "optB88-vdW": -2.54, "spread": "0.47 eV (16%)"}, "vibrations": "calculated", "desorption": {"log10_prefactor_per_second_at_250_C": 18.6, "log10_rate_constant_per_second": {"r²SCAN+rVV10": [-17.8, -10.9, -6.1], "rev-vdW-DF2": [-13.8, -7.6, -3.4], "optB88-vdW": [-12.2, -6.3, -2.3], "spread": [5.6, 3.8]}}}, "fastest_reaction_by_r²SCAN+rVV10_at_250_C": {"equation": "Ru(tmm)(CO)₃ → C₇H₅O₃Ru* + H*, by C–H scission", "doubts": ["Some of these results are doubtful; see the notes after them."], "sort": "scission of one of its C–H bonds", "lengths_at_its_top_Å": {"C–H, parting": 1.73}, "bader_charge_of_the_gas's_atoms_at_its_end_e": -1.85, "barrier_eV": {"r²SCAN+rVV10": 0.63, "rev-vdW-DF2": 0.49, "optB88-vdW": 0.58, "spread": "0.14 eV (22%)"}, "top_eV": {"r²SCAN+rVV10": -2.39, "rev-vdW-DF2": -2.19, "optB88-vdW": -1.97, "spread": "0.42 eV (18%)"}, "reaction_energy_eV": {"r²SCAN+rVV10": -2.9, "rev-vdW-DF2": -2.62, "optB88-vdW": -2.41, "spread": "0.49 eV (17%)"}, "vibrations": "calculated and estimated", "log10_prefactor_per_second_at_250_C": 13.3, "notes_on_the_results": {"doubts": ["By r²SCAN+rVV10 at 250 °C its H could return within a second, so its rate holds only if that H is carried off."]}}, "log10_rate_of_the_fastest_reaction_per_site_per_second": {"r²SCAN+rVV10": [4.2, 4.2, 4.1], "rev-vdW-DF2": [4.2, 4.2, 4.1], "optB88-vdW": [4.2, 4.2, 4.1], "spread": [0.0, 0.0, 0.0]}, "other_reactions": [{"equation": "Ru(tmm)(CO)₃ → Ru(tmm)(CO)₂* + CO*", "r²SCAN+rVV10": {"top_eV": -2.68, "reaction_energy_eV": -3.2}, "notes_on_the_results": {"doubts": ["At 250 °C its product mostly falls back."]}}], "notes_on_the_results": {"doubts": ["The bound molecule has a bond far longer than in the gas (Ru–C, by 59%), so it's only loosely called whole. Its binding, and the barriers that count from it, are those of a molecule that has already opened or partly come apart."]}}, "SiO₂": {"cell": "1.45 nm², 101 atoms before the gas, 1×1 k-points and 540 eV", "whole_molecule": {"held_by": "1 hydrogen bond between its O and the face's H", "shortest_distances_Å": {"its O to the face's H": 2.04}, "bader_charge_of_the_bound_molecule_e": 0.04, "binding_energy_eV": {"rev-vdW-DF2": -0.73, "optB88-vdW": -1.06, "HSE06-D3(BJ)": -0.93, "ωB97M-V": -0.89}, "vibrations": "calculated", "desorption": {"log10_prefactor_per_second_at_250_C": 17.6, "log10_rate_constant_per_second": {"r²SCAN+rVV10": [8.8, 10.5, 11.6], "rev-vdW-DF2": [10.3, 11.7, 12.7], "optB88-vdW": [6.3, 8.5, 9.9], "HSE06-D3(BJ)": [7.9, 9.8, 11.0], "ωB97M-V": [8.4, 10.2, 11.4], "spread": [4.0, 3.2, 2.8]}}}, "fastest_reaction_by_r²SCAN+rVV10_at_250_C": {"equation": "O–H* + Ru(tmm)(CO)₃ → O–Ru(CO)₃(tmm·H)*", "doubts": ["Some of these results are doubtful; see the notes after them."], "sort": "addition of the face's O–H to its tmm ligand and its Ru", "lengths_at_its_top_Å": {"O–H, parting": 1.51, "H–C, forming": 1.3, "Ru–O, forming": 3.41}, "bader_charge_of_the_gas's_atoms_at_its_end_e": 0.73, "barrier_eV": {"r²SCAN+rVV10": 1.03, "rev-vdW-DF2": 0.96, "optB88-vdW": 0.96, "HSE06-D3(BJ)": 1.05, "ωB97M-V": 1.02, "spread": "0.09 eV (9%)"}, "top_eV": {"r²SCAN+rVV10": 0.17, "rev-vdW-DF2": 0.24, "optB88-vdW": -0.1, "HSE06-D3(BJ)": 0.12, "ωB97M-V": 0.13, "spread": "0.34 eV (200%)"}, "reaction_energy_eV": {"r²SCAN+rVV10": -1.23, "rev-vdW-DF2": -1.05, "optB88-vdW": -1.39, "HSE06-D3(BJ)": -1.19, "ωB97M-V": -1.33, "spread": "0.34 eV (28%)"}, "vibrations": "calculated", "log10_prefactor_per_second_at_250_C": 12.0, "notes_on_the_results": {"doubts": ["By r²SCAN+rVV10 at 250 °C its product mostly falls back, so its rate rests on the assumed further step, and would be higher if that is quicker.", "Its reaction energy is that of a lower form of the product, to which no way was calculated."]}}, "log10_rate_of_the_fastest_reaction_per_site_per_second": {"r²SCAN+rVV10": [-3.4, -3.8, -5.5], "rev-vdW-DF2": [-4.3, -5.5, -6.9], "optB88-vdW": [-0.3, -2.2, -4.2], "HSE06-D3(BJ)": [-2.8, -4.1, -5.8], "ωB97M-V": [-3.0, -3.0]}, "other_reactions": [{"equation": "Ru(tmm)(CO)₃ → Ru(tmm)(CO)₂* + CO", "doubts": ["Some of these results are doubtful; see the notes after them."], "r²SCAN+rVV10": {"top_eV": 1.03, "reaction_energy_with_the_by_product_in_the_gas_eV": 0.93}, "notes_on_the_results": {"doubts": ["Its saddle is very loose, or another motion's."]}}]}}, "co_reactant_on_the_clean_surface": {"Co(0001)": {"cell": "0.84 nm², 64 atoms before the gas, 3×3 k-points and 510 eV", "whole_molecule": {"held_by": "2 bonds between its H and the face's Co", "shortest_distances_Å": {"its H to the face's Co": 1.62}, "its_most_stretched_bond": "H–H, by 18%", "bader_charge_of_the_bound_molecule_e": -0.08, "binding_energy_eV": {"r²SCAN+rVV10": -0.34, "rev-vdW-DF2": -0.27, "optB88-vdW": -0.21, "spread": "0.13 eV (38%)"}, "vibrations": "calculated", "desorption": {"log10_prefactor_per_second_at_250_C": 14.1, "log10_rate_constant_per_second": {"r²SCAN+rVV10": [10.8, 11.4, 11.9], "rev-vdW-DF2": [11.6, 12.1, 12.4], "optB88-vdW": [12.4, 12.7, 12.9], "spread": [1.6, 1.3, 1.0]}}}, "fastest_reaction_by_r²SCAN+rVV10_at_250_C": {"equation": "H₂ → H* + H*", "doubts": ["Some of these results are doubtful; see the notes after them."], "sort": "scission of its H–H bond", "lengths_at_its_top_Å": {"H–H, parting": 1.14}, "bader_charge_of_the_gas's_atoms_at_its_end_e": -0.71, "barrier_eV": {"r²SCAN+rVV10": 0.06, "rev-vdW-DF2": 0.06, "optB88-vdW": 0.09, "spread": "0.03 eV"}, "top_eV": {"r²SCAN+rVV10": -0.27, "rev-vdW-DF2": -0.21, "optB88-vdW": -0.11, "spread": "0.16 eV (59%)"}, "reaction_energy_eV": {"r²SCAN+rVV10": -1.28, "rev-vdW-DF2": -0.98, "optB88-vdW": -0.89, "spread": "0.39 eV (30%)"}, "vibrations": "calculated", "notes_on_the_results": {"doubts": ["By r²SCAN+rVV10 at 250 °C its H could return within a second, so its rate holds only if that H is carried off."]}}, "log10_rate_of_the_fastest_reaction_per_site_per_second": {"r²SCAN+rVV10": [6.3, 6.2, 6.2], "rev-vdW-DF2": [6.2, 6.2, 6.1], "optB88-vdW": [6.1, 6.0, 5.9], "spread": [0.2, 0.2, 0.3]}}}, "comparison": {"about": "These are calculated steps on ideal slabs, and no forecast of whether or where a film grows, even where the methods agree. A rule that we built on such steps called 22 of 50 published cases of selective deposition rightly (44%), where always saying “no selectivity” gets 25. What follows comes from the same states as the rates above. The precursor's uptake is how often an empty site gains it for at least a second. Where the bound molecule stays that long, every collision is assumed to count, less any that a calculated saddle before that state turns back. Otherwise it's the collisions times the chance of its likeliest reaction that leaves its central atom there. It has a range where a product can fall back or carry that atom off, or where the whole molecule, if it ignored its neighbours, would fill most sites but leaves within a second, as the further step that uses that state up takes a second or no time. Where r²SCAN+rVV10 has a by-product leave within that second, its calculated exit is the further step, and gives no range.", "log10_of_the_precursor's_uptake_on_Co(0001)_over_that_on_SiO₂": {"r²SCAN+rVV10": [7.6, 8.0, "7.0 to 9.6"], "rev-vdW-DF2": [8.5, "7.9 to 9.6", "7.5 to 11.0"], "optB88-vdW": [4.5, "4.7 to 6.4", "4.8 to 8.3"], "spread": [4.0, 3.3, 2.7]}, "at_250_C": "By r²SCAN+rVV10, on Co(0001) the precursor binds by 3.0 eV and stays, and is assumed to be taken up at every collision, which is an upper limit, as any barrier on its way in is left out. On Co(0001) its bound state already has a bond far longer than in the gas, and so is partly reacted. On SiO₂ the precursor is taken up by reacting (O–H* + Ru(tmm)(CO)₃ → O–Ru(CO)₃(tmm·H)*), at about 10^-4 s⁻¹. Its calculated uptake is at least tenfold faster on Co(0001) by all 3 methods."}, "run_times": {"about": "Measured hours of all the calculations that this pair draws on, most of which other records share. A card is a GPU.", "programs": ["dft", "dft", "PET-MAD-S 1.6.0", "PET-OMat-S 1.0.0", "dft-python", "simple-dftd3 1.7"], "r²SCAN+rVV10": {"core_hours": 822.32, "card_hours": 0.11}, "rev-vdW-DF2": {"core_hours": 24.73}, "optB88-vdW": {"core_hours": 24.29}, "HSE06-D3(BJ)": {"core_hours": 5.19, "card_hours": 0.09}, "ωB97M-V": {"core_hours": 29.33, "card_hours": 0.23}, "searches, and other runs": {"core_hours": 244.78, "card_hours": 0.19}}}